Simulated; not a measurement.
{"formula": "CaSbF5", "space_group": "Pbcm", "property": "orbital make-up of the electronic states", "method": {"name": "r²SCAN, with Löwdin's projections of the states", "program": "our DFT code", "known_error": "In our tests on 61 crystals, our DFT code and VASP agreed within 0.05 eV on a centre and 1 point on a share nine times in ten, but another choice of orbitals often changes a share by 10 to 60% of itself, and typically moves a centre by 0.1 eV, or by 0.3 for an early metal's d and 0.7 for a metal's p."}, "notes": ["Our DFT code projects the states on free atoms' orbitals, made orthogonal by Löwdin's method, and our own script averages over energy, so counts and shares are approximate.", "A shell's centre is the mean energy of the middle 80% of its filled states, over all its element's atoms, and its marks are the means around their 10% and 90% points. Its count includes its share of the bonds, so a formally empty shell has one too.", "What a shell has below the lowest energy that is counted, as in the 2s bands of N, O and F, is left out, so its count can be short.", "Energies are from the valence-band top, and states are counted down to −12 eV, or −17 for Sb 5s. A shell may have gaps between its marks, so its centre is a mean and needn't be a level. Weight in a distant band can pull a mark far out, and the centre too.", "The shares of the highest filled and the lowest empty state are means over any states that are degenerate with them. Those within 0.3 eV can differ, since a flatter band nearby can outweigh that state.", "The rest of the states lies in shells that aren't named, such as most elements' outer s, or in no orbital, as between the atoms. Most metals' empty p shells aren't projected on, so their neighbours' counts and shares take in part of that weight.", "The empty d shell of Ca is projected on for the shares, and not for the counts.", "The d shell of Ca is wide enough to take in part of the neighbours' states, so its weight in the filled states can be too high.", "These states are calculated without spin–orbit coupling, which would split Sb 5p.", "The remaining notes are on the crystal's structure and ground state.", "The gap of a halide in r²SCAN is typically 25 to 35% too narrow, by our tests."], "values": {"filled_shells": {"Sb 5s": {"electrons_per_atom": 1.7, "centre_eV": -4.86, "lower_mark_eV": -8.1, "upper_mark_eV": -0.1}, "Sb 5p": {"electrons_per_atom": 1.2, "centre_eV": -3.66, "lower_mark_eV": -5.1, "upper_mark_eV": -0.2}, "F 2p": {"electrons_per_atom": 5.7, "centre_eV": -3.13, "lower_mark_eV": -5.0, "upper_mark_eV": -1.9}}, "shares_within_0.3_eV_of_the_valence_band_top_percent": {"F 2p": 51, "Sb 5s": 33, "Sb 5p": 14, "Ca 3d": 1, "the rest": 2}, "shares_within_0.3_eV_of_the_conduction_band_bottom_percent": {"Sb 5p": 67, "F 2p": 12, "Ca 3d": 7, "Sb 5s": 2, "the rest": 13}, "shares_of_the_highest_filled_state_percent": {"F 2p": 52, "Sb 5s": 32, "Sb 5p": 14, "Ca 3d": 1, "the rest": 1}, "shares_of_the_lowest_empty_state_percent": {"Sb 5p": 65, "F 2p": 11, "Ca 3d": 8, "Sb 5s": 2, "the rest": 14}}, "structure": {"cell": {"a": 4.107, "b": 8.27, "c": 11.381}, "sites": [["Ca", "4c", -0.0139, 0.25, 0], ["Sb", "4d", 0.3697, 0.0575, 0.25], ["F", "4d", 0.0236, 0.2212, 0.25], ["F", "8e", 0.0522, 0.5118, 0.6099], ["F", "8e", 0.5046, 0.7167, 0.1091]], "relaxed_in": "r²SCAN", "starting_structure": "a calculated one from the Open Quantum Materials Database"}, "ground_state": {"method": "r²SCAN", "program": "our DFT code", "energy_above_hull_meV_per_atom": 12, "magnetic_order": "none"}, "run_times": {"this_property": ["Our DFT code, r²SCAN single point with density of states, 2 runs (28 atoms, 54 k-points, 490-point k-mesh for the density of states): 23 to 60 s each on 16 vCPUs.", "Of these, the runs added for the analysis of the shells (methods run: r²SCAN) used 6.1 vCPU-minutes.", "Of these, the runs added for the analysis of the band edges (methods run: r²SCAN) used 16 vCPU-minutes.", "A calculation may also rest on runs that weren't added for it."]}}